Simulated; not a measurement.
{"formula": "RbNaWS4", "space_group": "P2_1/m", "property": "relaxed structure and formation energy", "method": {"name": "r²SCAN+rVV10", "program": "dft"}, "notes": ["A learned potential took the relaxation's first steps, and DFT finished it. No distortion of lower symmetry was looked for, except any that an order of spins or orbitals brings, so the crystal may be unstable against one.", "The values with spin–orbit coupling rest on a further run, with no atom moved. All the others leave it out.", "The hull is built from a list of measured and predicted phases of these elements, in the same method. Most of those were relaxed by a learned potential and then loosely by DFT, which in a few left the potential's cell as it was.", "In our tests the cohesive energies of 22 transition metals missed by 0.4 eV per atom on average, and a compound carries its elements' errors in proportion.", "A label such as S1 counts that element's sites, in the structure's order.", "The formation energy is relative to bcc Rb, bcc Na, bcc W and orthorhombic S₈.", "Our list of phases has no other structure of this formula, so none was compared.", "The gap in r²SCAN+rVV10 is typically 20 to 30% too narrow, by our tests."], "structure": {"cell": {"a": 6.552, "b": 6.9, "c": 8.977, "beta": 108.45}, "sites": [["Rb", "2e", 0.2189, 0.25, 0.4275], ["Na", "2e", 0.2714, 0.25, 0.9551], ["W", "2e", 0.7042, 0.25, 0.8165], ["S", "2e", 0.9006, 0.25, 0.0629], ["S", "2e", 0.9033, 0.25, 0.6592], ["S", "4f", 0.5089, 0.4964, 0.23]], "relaxed_in": "r²SCAN+rVV10", "before_relaxation": {"source": "a calculated one from the Alexandria database", "space_group": "P2_1/m", "cell": {"a": 6.788, "b": 7.077, "c": 9.132, "beta": 107.58}, "sites": [["Rb", "2e", 0.2233, 0.25, 0.4294], ["Na", "2e", 0.2716, 0.25, 0.9534], ["W", "2e", 0.7136, 0.25, 0.8197], ["S", "2e", 0.902, 0.25, 0.0614], ["S", "2e", 0.9099, 0.25, 0.6645], ["S", "4f", 0.4932, 0.5008, 0.2251]]}}, "values": {"formation_energy_eV_per_atom": -1.066, "energy_above_hull_meV_per_atom": 3, "cohesive_energy_eV_per_atom": 4.3, "band_gap_eV": 2.02, "gap_is_direct": false, "least_direct_gap_eV": 2.09, "density_g_per_cm3": 3.63, "volume_Å3_per_atom": 27.5, "magnetic_order": "none", "formation_energy_with_spin_orbit_eV_per_atom": -1.058, "band_gap_with_spin_orbit_eV": 2.02, "least_direct_gap_with_spin_orbit_eV": 2.09, "dimensions_of_bonding": 3, "is_polar": false, "nearest_neighbours_Å": {"W–S": 2.18, "Na–S": 2.89, "Rb–S": 3.28}, "neighbours": {"Rb": "8 S at 3.28 to 3.57 Å", "Na": "6 S at 2.89 to 3.07 Å [NaS₆ trigonal prism; 2 more S at 3.62 Å]", "W": "4 S (1 at 2.18, 2 at 2.19 and 1 at 2.20 Å) [WS₄ tetrahedron, angles 106 to 112°]", "S1": "1 W at 2.18 Å, 1 Na at 2.89 Å and 1 Rb at 3.28 Å", "S2": "1 W at 2.20 Å, 1 Na at 2.97 Å and 3 Rb (1 at 3.37 and 2 at 3.57 Å)", "S3": "1 W at 2.19 Å, 2 Na at 3.00 and 3.07 Å and 2 Rb at 3.43 and 3.50 Å"}, "shortest_distances_of_other_pairs_Å": {"Na–W": 3.44, "Rb–W": 3.91}, "lowest_mixture_of_other_formulas": [{"formula": "Rb2WS4", "space_group": "Pnma", "share_of_atoms": 0.5, "formation_energy_eV_per_atom": -1.167, "structure_is_from": "the Materials Project"}, {"formula": "Na2S2", "space_group": "P6_3/mmc", "share_of_atoms": 0.286, "formation_energy_eV_per_atom": -1.01, "structure_is_from": "the Materials Project"}, {"formula": "WS2", "space_group": "P6_3/mmc", "share_of_atoms": 0.214, "formation_energy_eV_per_atom": -0.916, "structure_is_from": "the Materials Project"}], "energy_above_that_mixture_meV_per_atom": 3}, "notes_on_the_results": {"notes": ["Through its 6 S, Na shares edges with 2 Na and 2 W, and corners with 2 W. Through its 4 S, W shares edges with 2 Na, and corners with 2 Na. That count leaves out Rb.", "No moments survive from a start with parallel spins.", "The band gap is indirect, from a point near k = (0.37, 0, −0.3) to Γ. The least direct gap lies at Γ. Here k is in the reciprocal axes of the conventional cell."], "on_the_method": {"known_error": "On compounds with a large volume per atom in our tests, it missed measured formation enthalpies by 0.06 eV per atom and volumes by 1.7% on average. Its competing phases and elements may have used any of our builds. Put on one zero, their energies agreed within 0.13 meV per atom in nine of ten, but about one magnetic run in fifty ended in another state."}}, "run_times": {"relaxation_and_ground_state": ["The learned potential PET-MAD, first guess at the structure, which DFT may not use (14 atoms): 15 s on 4 vCPUs (AMD EPYC).", "r²SCAN+rVV10 single point, 2 runs (14 atoms): 12 s (3×3×3 k-mesh) and 28 s (24 k-points, spin-polarised) on 4 vCPUs (Intel Xeon).", "r²SCAN+rVV10 single point (14 atoms, 96 k-points): 4 s on 16 vCPUs (AMD EPYC).", "r²SCAN+rVV10 relaxation (14 atoms, 24 k-points, 6 steps): 22 s on 16 vCPUs (Intel Xeon).", "r²SCAN+rVV10 single point with band energies, 2 runs (14 atoms, 24 k-points): 5 s (bands at 24 k-points) and 8 s (bands at 85 k-points) on 16 vCPUs (AMD EPYC).", "r²SCAN+rVV10+SOC single point with band energies (14 atoms, 3×3×3 k-mesh, bands at 15 k-points): 8 s on 16 vCPUs (AMD EPYC).", "Together these used 16 vCPU-minutes."]}}